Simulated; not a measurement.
{"formula": "Ra2MoF8", "space_group": "C2/m", "property": "band gap", "method": {"name": "HSE06, without phonons or spin–orbit coupling", "program": "dft", "known_error": "In our one test on a magnet of a 4d or 5d metal HSE06's gap was about 2 eV wider than the measured one, and in 44 magnetic insulators of 3d metals it missed by 0.7 eV on average."}, "notes": ["The least direct gap is taken within one spin.", "Spin–orbit coupling, which is left out, may change this gap.", "An atomic sphere holds only a third to three quarters of a 4d or 5d ion's spin.", "Coordinates of k are in the reciprocal axes of the conventional cell.", "The remaining notes are on the crystal's structure and ground state.", "Nearly all the compounds of Ra from which the hull is built are copies of like elements' compounds, so a missing competing phase is likelier than usual.", "The gap in r²SCAN+U may be too narrow, but a U on Mo or W can also open a gap in a crystal that is really a metal.", "r²SCAN+U can choose the wrong magnetic order, or give one to a crystal that really has none."], "caution": "The crystal's structure or ground state is in some doubt; see the notes after the results.", "values": {"band_gap_eV": 2.27, "gap_type": "indirect", "valence_top_at": "zone-boundary point k = (1, 0, 0)", "conduction_bottom_at": "zone-boundary point k = (0, 0, 0.5)", "least_direct_gap_eV": 2.31, "least_direct_gap_at": "zone-boundary point k = (1, 0, 0)", "band_gap_with_spin_orbit_eV": null, "sizes_of_the_largest_moments_within_atomic_spheres_μB": {"Mo": 1.08}}, "structure": {"cell": {"a": 11.029, "b": 8.152, "c": 5.082, "beta": 109.08}, "sites": [["Ra", "4i", 0.335, 0, 0.642], ["Mo", "2a", 0, 0, 0], ["F", "4i", 0.1071, 0, 0.7679], ["F", "4i", 0.4113, 0, 0.1946], ["F", "8j", 0.1188, 0.165, 0.2424]], "relaxed_in": "r²SCAN+U (U = 2.7 eV on Mo)", "starting_structure": "a guess, made by putting other elements into another crystal's structure, with its cell estimated from like compounds, by learned potentials and a fit to DFT's volumes"}, "ground_state": {"method": "r²SCAN+U", "program": "dft", "energy_above_hull_meV_per_atom": 40, "band_gap_eV": 1.89, "band_gap_with_spin_orbit_eV": 1.89, "magnetic_order": "ferromagnetic", "kind_of_order_is_decided_in_this_method": false}, "notes_on_the_results": {"notes": ["Both edges belong to the majority spin.", "HSE06 with spin–orbit coupling isn't set up here for magnets. The change that the coupling makes in r²SCAN+U would leave a gap of 2.27 eV, but what it does to this partly filled shell there needn't hold in HSE06.", "The remaining notes are on the crystal's structure and ground state.", "Started from a learned potential's guess instead, DFT relaxes the crystal into another form, with space group P-1 and 16.66 Å³ per atom, which is 31 meV per atom lower, and which the energy above the hull doesn't count.", "The magnetic order is undecided, since the lowest states are too close to rank with confidence.", "The gap depends on the order: in r²SCAN+U and on the same k-points, another state, with opposed spins and no net moment, has a gap that is 0.06 eV wider."]}, "run_times": {"this_property": ["HSE06 single point with band energies, 2 runs (11 atoms, 36 k-points, bands at 5 k-points, spin-polarised): 36 to 52 s each on 16 vCPUs (Intel Xeon).", "PBEsol+U single point, 2 runs (11 atoms, 12 k-points, spin-polarised): 22 to 25 s each on 4 vCPUs (Intel Xeon).", "PBEsol+U search for the lowest filling of the orbitals (11 atoms, 12 k-points, spin-polarised, light settings): 82 s on 4 vCPUs (Intel Xeon).", "Together these used 32 vCPU-minutes."]}}